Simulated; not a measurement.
{"formula": "GeOSe", "space_group": "C2", "property": "refractive index and optical absorption", "method": {"name": "r²SCAN+rVV10 by independent particles, moved to HSE06's gap, without excitons, local fields, phonons or spin–orbit coupling", "program": "dft", "known_error": "In our tests on 54 crystals with direct gaps over 1.2 eV, it missed the refractive index measured below the gap by 3% on average, while Abbe numbers were about a quarter too high, and absorption near the edge was often only half the measured."}, "notes": ["Local fields would lower the index and the absorption most for light polarised perpendicular to its layers. In our tests on four layered semiconductors, that index less the one within the layers was 0.2 to 0.6 too high, so a large birefringence may be half the real one, and a small one many times too small or of the wrong sign.", "The onsets share the error of HSE06's gap. In our tests on 150 semiconductors to which it gave 1 to 4 eV, HSE06 missed the measured gap by 0.3 eV on average, and was up to about 1 eV too narrow in ionic ones.", "Coordinates of k are in the reciprocal axes of the conventional cell.", "The remaining notes are on the crystal's structure and ground state.", "The gap in r²SCAN+rVV10 is typically 20 to 30% too narrow, by our tests."], "values": {"refractive_index_at_long_wavelengths": 2.15, "electronic_permittivity": 4.61, "refractive_index_at_589_nm": 2.25, "refractive_index_at_589_nm_by_polarisation": {"along b": 1.93, "at 10° from a": 2.3, "at 18° from c": 2.49}, "birefringence_at_long_wavelengths": 0.465, "birefringence_at_589_nm": 0.558, "abbe_number": 14, "onset_of_direct_absorption_at_1_per_μm_eV": 3.14, "onset_above_band_gap_eV": 0.52, "onset_of_direct_absorption_at_10_per_μm_eV": 3.77, "direct_absorption_at_589_nm_per_μm": 0, "efficiency_of_an_ideal_solar_cell_0.5_μm_thick_by_direct_absorption_percent": 3.0}, "structure": {"cell": {"a": 10.067, "b": 4.913, "c": 6.09, "beta": 118.37}, "sites": [["Ge", "4c", 0.1476, 0, 0.499], ["O", "4c", 0.1943, 0.3475, 0.4983], ["Se", "4c", 0.0964, 0.9234, 0.8353]], "relaxed_in": "r²SCAN+rVV10", "starting_structure": "a calculated one from the Alexandria database"}, "ground_state": {"method": "r²SCAN+rVV10", "program": "dft", "energy_above_hull_meV_per_atom": 141, "magnetic_order": "none"}, "notes_on_the_results": {"notes": ["Every transition is moved up by 0.72 eV, which makes the least direct gap 2.97 eV, as in HSE06. The band gap in HSE06 is 2.62 eV, and without phonons nothing is absorbed between the two.", "The transition across r²SCAN+rVV10's least direct gap, at a point near k = (0.57, 0, −0.65), is weak: its Kane energy 2|p|²/m is 0.23 eV, as a mean over polarisations. The first transition at that point whose mean Kane energy is 1 eV or more lies 0.99 eV higher.", "Some polarisation reaches 1 per μm at 2.99 eV, and at 3.41 eV all of them do, a spread of 0.42 eV. The first polarisation lies along b and the last at 10° from a, 90° apart.", "Up to 10 eV, the mean ε₂, smoothed by 0.1 eV, has a peak of 7.1 at 7.4 eV.", "Sunlight (AM1.5G) offers 4.9 mA/cm² above the band gap of 2.62 eV, of which a film 500 nm thick on a mirror, with no reflection at its front, absorbs 1.4 by direct transitions. With only the radiative loss of a perfect absorber with that gap, a film's efficiency would be 3.0%. With so indirect a gap a real film also absorbs with a phonon's help, as silicon does, and could be far more efficient.", "The remaining notes are on the crystal's structure and ground state.", "The crystal's relaxation began in space group P1 with 6 atoms in the primitive cell, and ended within 0.03 Å of the higher symmetry of space group C2.", "Another structure of this formula, one from Alexandria in space group P2_1/c, lies 37 meV per atom below the crystal."]}, "run_times": {"this_property": ["HSE06 single point with band energies (6 atoms, 80 k-points, bands at 4 k-points): 18 s on 16 vCPUs (AMD EPYC).", "r²SCAN+rVV10 single point with independent-particle optics (6 atoms, 144 k-points, 72-point k-mesh for the optics, 62 bands, k·p interpolation between the k-points): 44 s on 4 vCPUs (AMD EPYC).", "r²SCAN+rVV10 single point with independent-particle optics (6 atoms, 144 k-points, 1 k-point for the optics, 11 empty bands): 32 s on 4 vCPUs (AMD EPYC).", "Together these used 9.9 vCPU-minutes."]}}